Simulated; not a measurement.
{"formula": "CdSe", "space_group": "P6_3mc", "property": "point defect", "of": {"defect": "interstitial H"}, "method": {"name": "HSE06 supercell at one k-point, with the atoms held where r²SCAN+rVV10 left them after a search in PBEsol, and corrected for its size", "program": "VASP 6.6.1, with our DFT code for the band gap and the permittivities, and pydefect 0.10.1 for the correction", "known_error": "Hydrogen's levels were 0.09 eV from measured ones on average in eight semiconductors."}, "notes": ["Charges from +1 to −1 were calculated, in a supercell of 56 atoms whose images lie 11.4 Å apart. There, at one mean-value k-point, away from Γ, VASP relaxed 13 defect structures with PBEsol, and then, with r²SCAN+rVV10, the best at each charge that the defect held. A relaxation stops, often at its first step in the second functional, once it is predicted to gain under 4 meV more in the first or 8 meV in the second, and that gain is counted. One that runs out of steps may have up to 50 meV left. The size correction (after Kumagai and Oba) uses a static permittivity of 9.7 to 9.9 by axis.", "Only its likeliest places were calculated, so a lower one may have been missed. Only the nearest neighbours are listed, so longer bonds may be left out.", "A shallow level's depth isn't the hybrid's own, since the model takes its mass and permittivity from the study in r²SCAN.", "The remaining notes are on the crystal's structure and ground state.", "A crystal with this formula and space group has been made, but this one began from another, predicted structure, and needn't have the same arrangement of atoms."], "caution": "The crystal's structure or ground state is in some doubt; see the notes after the results.", "values": {"host_band_gap_eV": 1.55, "stable_charges": [1, 0], "transition_levels": [{"charges": "+1/0", "above_valence_band_eV": 1.54, "below_conduction_band_eV": 0.02, "kind": "shallow donor"}]}, "structure": {"cell": {"a": 4.316, "c": 14.081}, "sites": [["Cd", "2a", 0, 0, 0], ["Cd", "2b", "1/3", "2/3", 0.2501], ["Se", "2a", 0, 0, 0.1877], ["Se", "2b", "1/3", "2/3", 0.4379]], "relaxed_in": "r²SCAN+rVV10", "starting_structure": "a calculated one from the Open Quantum Materials Database"}, "ground_state": {"method": "r²SCAN+rVV10", "program": "our DFT code", "energy_above_hull_meV_per_atom": 0, "magnetic_order": "none"}, "notes_on_the_results": {"notes": ["VASP then ran HSE06 on three of the defect's structures and on the perfect cell, with the atoms held. Those are the states that were stable in r²SCAN or might become so, and the hybrid hasn't tested any other charge. The valence-band top is the perfect cell's highest level, moved by r²SCAN's step from its k-point to the true top, and the gap of 1.6 eV is HSE06's by our DFT code.", "As the Fermi level rises through the gap, the defect's charge goes from +1 to 0. (+1/0) is shallow: no deeper state of its electron was found, and a hydrogen-like model with a calculated band mass of 0.11 free-electron masses binds it by roughly 0.016 eV. No negative state was found to be stable in the gap (though the crossing (+1/−1) lies only 0.21 eV inside the conduction band).", "Counting from the valence-band top, the study from r²SCAN+rVV10's energies, in the same gap, has (+1/−1) at 1.53 eV.", "At a charge of +1, it has 1 Se at 1.48 Å, and one Cd atom has moved 0.9 Å away from it.", "The remaining notes are on the crystal's structure and ground state.", "At its size, the gap in r²SCAN+rVV10 is typically 20 to 40% too narrow, by our tests, and can be under half the real one."]}, "run_times": {"this_property": ["Our DFT code, r²SCAN single point, 2 runs (8 atoms): 8 s (54 k-points) and 14 s (243 k-points) on 4 vCPUs (AMD EPYC).", "Our DFT code, r²SCAN single point with band energies, 3 runs (8 atoms): from 9 s (54 k-points, bands at 3 k-points) to 13 s (54 k-points, bands at 46 k-points) on 4 vCPUs (AMD EPYC), summing to 34 s.", "Our DFT code, HSE06 single point (8 atoms, 98 k-points): 45 s on 16 vCPUs (AMD EPYC).", "Our DFT code, r²SCAN DFPT Γ-point phonons, permittivity and Born charges with their ground state (8 atoms, 147 k-points, 400-point k-mesh for the density and further k-points of its own for the field's response): 86 s on 16 vCPUs (AMD EPYC).", "pydefect, finite-size charge corrections, 16 runs: 2 to 4 s each on 4 vCPUs, summing to 35 s.", "Its runs, timed or not, include those on the perfect crystal, and the semilocal search for the defect's structures."]}}